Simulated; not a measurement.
{"formula": "Mg6NiMnO8", "space_group": "P4/mmm", "property": "band gap", "method": {"name": "HSE06, without phonons or spin–orbit coupling", "program": "dft", "known_error": "In our tests on 44 magnetic insulators of 3d metals, HSE06 missed the measured gap, mostly an edge of absorption, by 0.7 eV on average, and was usually too wide."}, "notes": ["Excitations within a partly filled d shell can absorb light far below this gap.", "The remaining notes are on the crystal's structure and ground state.", "r²SCAN+U can choose the wrong magnetic order, or give one to a crystal that really has none."], "caution": "The crystal's structure or ground state is in some doubt; see the notes after the results.", "values": {"band_gap_eV": 3.29, "gap_type": null, "least_direct_gap_eV": null, "sizes_of_the_largest_moments_within_atomic_spheres_μB": {"Mn": 4.16, "Ni": 1.69}}, "structure": {"cell": {"a": 4.243, "c": 8.473}, "sites": [["Mg", "1a", 0, 0, 0], ["Mg", "1c", 0.5, 0.5, 0], ["Mg", "4i", 0, 0.5, 0.249], ["Ni", "1b", 0, 0, 0.5], ["Mn", "1d", 0.5, 0.5, 0.5], ["O", "2e", 0, 0.5, 0.5], ["O", "2f", 0, 0.5, 0], ["O", "2g", 0, 0, 0.2501], ["O", "2h", 0.5, 0.5, 0.2419]], "relaxed_in": "r²SCAN+U (U = 2.4 eV on Ni and 1.7 eV on Mn)", "starting_structure": "a calculated one from the Materials Project"}, "ground_state": {"method": "r²SCAN+U", "program": "dft", "energy_above_hull_meV_per_atom": 20, "band_gap_eV": 2.09, "magnetic_order": "antiferromagnetic"}, "notes_on_the_results": {"notes": ["Whether the gap is direct is left open, since the calculated cell, of 32 atoms, is nearly 16 copies of a smaller one, whose bands it folds together.", "The remaining notes are on the crystal's structure and ground state.", "Another structure of this formula, one from the Materials Project in space group P4/mmm too but with its atoms arranged differently, lies 6 meV per atom below the crystal.", "The lowest calculated mixture of competing phases rests on the fitted energy of Ni, with which that metal's compounds are usually off by 0.1 eV for each of its atoms, and seldom by over 0.3. Alloys and other metal-rich compounds of Ni are left out in r²SCAN+U, and one of them might lower the mixture."]}, "run_times": {"this_property": ["HSE06 single point with band energies (32 atoms, 32 k-points, bands at 3 k-points, spin-polarised): 58 s on 16 vCPUs (AMD EPYC)."]}}